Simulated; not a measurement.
{"formula": "Sr3PoSe2", "space_group": "P-3m1", "property": "spin–orbit splittings at the band edges", "method": {"name": "r²SCAN with spin–orbit coupling", "program": "dft", "known_error": "In our tests on 11 semiconductors with no atom heavier than tellurium, r²SCAN's split-off energies were typically 5% under the measured ones (in Carrier and Wei, arXiv:cond-mat/0403409), while its gaps are usually too narrow, and its spin splittings have had only one test against measurement (Sakano et al., arXiv:1205.3005)."}, "notes": ["The bands, and so the gap, were made self-consistent with spin–orbit coupling, with no atom moved.", "The crystal has an inversion, which with time reversal keeps every level twofold, so no band's spins are split.", "The remaining notes are on the crystal's structure and ground state.", "Nearly all the compounds of Po from which the hull is built are copies of like elements' compounds, so a missing competing phase is likelier than usual.", "Without spin–orbit coupling, the gap in r²SCAN+rVV10 of a compound of Pb, Bi or Po can be far wider than the real one, as it is in PbTe and Bi₂Te₃.", "With spin–orbit coupling a gap in r²SCAN+rVV10 is usually too narrow, so it needn't be nearer the real one than the gap without."], "structure": {"cell": {"a": 4.539, "c": 11.173}, "sites": [["Sr", "1a", 0, 0, 0], ["Sr", "2d", "1/3", "2/3", 0.3147], ["Po", "1b", 0, 0, 0.5], ["Se", "2d", "1/3", "2/3", 0.8424]], "relaxed_in": "r²SCAN+rVV10", "starting_structure": "a guess, made by putting other elements into another crystal's structure, with its cell estimated from like compounds, by learned potentials and a fit to DFT's volumes"}, "values": {"r²SCAN_gap_without_the_coupling_eV": 1.8, "r²SCAN_gap_with_the_coupling_eV": 1.15, "valence_top_at": "Γ", "conduction_bottom_at": "M", "valence_spin_splitting_meV": 0, "valence_spin_splitting_coefficient_α_eV_Å": 0, "conduction_spin_splitting_meV": 0, "conduction_spin_splitting_coefficient_α_eV_Å": 0}, "ground_state": {"method": "r²SCAN+rVV10", "program": "dft", "energy_above_hull_meV_per_atom": 25, "magnetic_order": "none"}, "notes_on_the_results": {"notes": ["Without the coupling, neither edge is a threefold level that lies clear of the other bands, so no split-off energy is given."]}, "run_times": {"this_property": ["r²SCAN single point, 2 runs (6 atoms): 3 s (50 k-points) and 17 s (243 k-points) on 4 vCPUs.", "r²SCAN single point with band energies, 2 runs (6 atoms, 50 k-points): 11 s (bands at 20 k-points) and 18 s (bands at 52 k-points) on 4 vCPUs (Intel Xeon).", "r²SCAN+SOC single point with band energies (6 atoms, 50 k-points, with a search for the band edges over many further k-points): 95 s on 16 vCPUs (Intel Xeon).", "Together these used 29 vCPU-minutes."]}}